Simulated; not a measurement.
{"formula": "Ca2C2H", "space_group": "C2/c", "property": "orbital make-up of the electronic states", "method": {"name": "r²SCAN, with Löwdin's projections of the states", "program": "our DFT code", "known_error": "In our tests on 61 crystals, our DFT code and VASP agreed within 0.05 eV on a centre and 1 point on a share nine times in ten, but another choice of orbitals often changes a share by 10 to 60% of itself, and typically moves a centre by 0.1 eV, or by 0.3 for an early metal's d and 0.7 for a metal's p."}, "notes": ["Our DFT code projects the states on free atoms' orbitals, made orthogonal by Löwdin's method, and our own script averages over energy, so counts and shares are approximate.", "A shell's centre is the mean energy of the middle 80% of its filled states, over all its element's atoms, and its marks are the means around their 10% and 90% points. Its count includes its share of the bonds, so a formally empty shell has one too.", "Energies are from the Fermi level, and states are counted down to −12 eV, or −17 for C 2p. A shell may have gaps between its marks, so its centre is a mean and needn't be a level. Weight in a distant band can pull a mark far out, and the centre too.", "Densities of states are of both spins, and are converged to about 5%, except beside narrow peaks and in dips. Those at the Fermi level are averaged over about 0.1 eV, so beside a steep edge they take in its tail.", "The rest of the states lies in shells that aren't named, such as most elements' outer s, or in no orbital, as between the atoms. Most metals' empty p shells aren't projected on, so their neighbours' counts and shares take in part of that weight.", "The empty d shell of Ca is projected on for the shares, and not for the counts.", "The d shell of Ca is wide enough to take in part of the neighbours' states, so its weight at the Fermi level can be too high."], "structure": {"cell": {"a": 12.66, "b": 4.404, "c": 6.501, "beta": 108.54}, "sites": [["Ca", "8f", 0.1318, 0.1776, 0.0976], ["C", "8f", 0.2219, 0.3586, 0.5223], ["H", "4e", 0, 0.9591, 0.25]], "relaxed_in": "r²SCAN", "starting_structure": "a calculated one, made by putting other elements into a structure from the Materials Project or the Crystallography Open Database and relaxing it with the learned potential PET-OMat"}, "values": {"filled_shells": {"C 2p": {"electrons_per_atom": 3.4, "centre_eV": -4.72, "lower_mark_eV": -9.4, "upper_mark_eV": -2.5}, "H 1s": {"electrons_per_atom": 1.6, "centre_eV": -4.38, "lower_mark_eV": -5.5, "upper_mark_eV": -3.8}}, "states_at_the_fermi_level_per_eV_per_atom": 0.35, "mean_states_per_eV_per_atom_in_ranges_from_the_fermi_level": {"−1.5 to 0 eV": 0.13, "−0.3 to 0 eV": 0.47, "0 to 0.3 eV": 0.3, "0 to 1.5 eV": 0.34}, "shares_at_the_fermi_level_percent": {"Ca 3d": 59, "C 2p": 31, "the rest": 10}, "states_at_the_fermi_level_per_eV_per_atom_of_its_element": {"Ca 3d": 0.51, "C 2p": 0.27, "H 1s": 0.005}}, "ground_state": {"method": "r²SCAN", "program": "our DFT code", "energy_above_hull_meV_per_atom": 121, "magnetic_order": "none"}, "notes_on_the_results": {"notes": ["Within 1.5 eV of the Fermi level the density of states, per eV and atom and averaged over about 0.1 eV, is highest (0.53) at −0.15 eV. Unaveraged, it is under 0.002, as in a gap or a very light band, from about −3.31 to −0.76 eV.", "The remaining notes are on the crystal's structure and ground state.", "Another structure of this formula, one from Alexandria in space group Imma, lies 15 meV per atom below the crystal."]}, "run_times": {"this_property": ["Our DFT code, r²SCAN single point with density of states, 2 runs (10 atoms, 486 k-points, 2,816-point k-mesh for the density of states): 22 to 24 s each on 16 vCPUs (AMD EPYC).", "Of these, the runs added for the analysis of the shells (methods run: r²SCAN) used 5.9 vCPU-minutes.", "Of these, the runs added for the analysis of the Fermi level (methods run: r²SCAN) used 6.4 vCPU-minutes.", "A calculation may also rest on runs that weren't added for it."]}}